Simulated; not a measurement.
{"formula": "BaRhSn", "space_group": "P2_13", "property": "Mössbauer parameters", "of": {"nucleus": "119Sn"}, "method": {"name": "r²SCAN", "program": "dft", "known_error": "In our tests its isomer shifts missed 27 measured ones by 0.12 mm/s on average, and its splittings were typically a quarter off, and too large for tin(II)."}, "notes": ["The parameters are for atoms at rest. Velocities are for the γ ray of 23.87 keV. The splitting has the sign of eQVzz, for the excited level's tabulated quadrupole moment Q of −132 mb (Stone, IAEA, INDC(NDS)-0833, 2021).", "The isomer shift is against CaSnO₃ or SnO₂, from the density at the nucleus by a straight line that is fitted to the measured shifts of 27 sites. How well it ranks similar crystals hasn't been tested.", "Spin–orbit coupling is left out, which can move the gradients at and beside Sn. In our tests it moved some heavy elements' by next to nothing, and Bi's in Bi₂Se₃ by over half."], "values": {"sites": {"Sn": {"isomer_shift_mm_per_s": 1.92, "quadrupole_splitting_mm_per_s": -1.68, "Vzz_1e21_V_per_m2": 20.2, "asymmetry": 0, "Vzz_axis": "along ⟨111⟩"}}}, "structure": {"cell": {"a": 7.11}, "sites": [["Ba", "4a", 0.0863, 0.0863, 0.0863], ["Rh", "4a", 0.8328, 0.8328, 0.8328], ["Sn", "4a", 0.4053, 0.4053, 0.4053]], "relaxed_in": "r²SCAN", "starting_structure": "a calculated one from the Alexandria database"}, "ground_state": {"method": "r²SCAN", "program": "dft", "energy_above_hull_meV_per_atom": 31, "magnetic_order": "none"}, "notes_on_the_results": {"notes": ["By Löwdin's projections, Sn's valence shell holds 1.39 s and 2.72 p electrons, of which the p orbital along the axis of Vzz holds 0.87 electrons, and the two across it 0.93 each on average. These counts move charge from anions to cations, so they compare only between sites with like neighbours, and to about 0.03 electron. In our tests an imbalance of under 0.2 electron followed the gradient poorly. In a few test crystals an s electron was worth about +3.6 mm/s of shift, and a p electron −0.4.", "The remaining notes are on the crystal's structure and ground state.", "The crystal lies 31 meV per atom above another structure of this formula, one from OQMD in space group P2_1/c."]}, "run_times": {"this_property": ["r²SCAN single point with electric field gradients (12 atoms, 9×9×9 k-mesh): 20 s on 16 vCPUs (Intel Xeon).", "r²SCAN single point with electric field gradients (12 atoms, 250 k-points): 27 s on 4 vCPUs (Intel Xeon).", "r²SCAN single point (12 atoms, 250 k-points): 49 s on 4 vCPUs (Intel Xeon).", "Together these used 10 vCPU-minutes."]}}